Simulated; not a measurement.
{"formula": "MgTi2O5", "space_group": "P2_1", "property": "electric field gradients and quadrupole couplings", "method": {"name": "r²SCAN", "program": "dft", "known_error": "In our tests on 74 crystals, 83 quadrupole couplings of various elements lay typically 10% from the measured ones, and within 25% four times in five, though small ones can be far off."}, "notes": ["The gradients are for atoms at rest. Vzz is the tensor's principal value of largest size. A coupling is the size of eQVzz/h, for the isotope's tabulated quadrupole moment Q (Stone, IAEA, INDC(NDS)-0833, 2021). A site's number counts its element's sites in the structure's order.", "The remaining notes are on the crystal's structure and ground state.", "In a wide-gap oxide of Ti, V, Nb, Ta, Mo or W, the gap in r²SCAN is typically 0 to 15% below the measured edge of absorption, by our tests."], "caution": "Some of these results are doubtful; see the notes after them.", "structure": {"cell": {"a": 5.215, "b": 9.976, "c": 10.534, "beta": 96.55}, "sites": [["Mg", "2a", 0.0117, 0.0009, 0.3967], ["Mg", "2a", 0.2316, 0.817, 0.9525], ["Mg", "2a", 0.3398, 1, 0.7331], ["Ti", "2a", 0.1024, 0.3174, 0.3765], ["Ti", "2a", 0.1094, 0.6823, 0.3776], ["Ti", "2a", 0.2237, 0.1882, 0.9571], ["Ti", "2a", 0.3194, 0.4984, 0.9359], ["Ti", "2a", 0.4449, 0.3125, 0.711], ["Ti", "2a", 0.4452, 0.6927, 0.7101], ["O", "2a", 0.0289, 0.0034, 0.5911], ["O", "2a", 0.0713, 0.6267, 0.9827], ["O", "2a", 0.0979, 0.3662, 0.9835], ["O", "2a", 0.1387, 0.1807, 0.7741], ["O", "2a", 0.1482, 0.8183, 0.7633], ["O", "2a", 0.1795, 0.3147, 0.5664], ["O", "2a", 0.1919, 0.6857, 0.5622], ["O", "2a", 0.2603, 0.1397, 0.3515], ["O", "2a", 0.2624, 0.8644, 0.3486], ["O", "2a", 0.2878, 0.5032, 0.7497], ["O", "2a", 0.4044, 0.3659, 0.3159], ["O", "2a", 0.4051, 0.0079, 0.9306], ["O", "2a", 0.4137, 0.6377, 0.3186], ["O", "2a", 0.4787, 0.1816, 0.1059], ["O", "2a", 0.4902, 0.8202, 0.1088]], "relaxed_in": "r²SCAN", "starting_structure": "a calculated one from the Materials Project"}, "values": {"sites": {"Mg1": {"Vzz_1e21_V_per_m2": 0.35, "asymmetry": 0.43, "isotope": "25Mg", "quadrupole_coupling_size_MHz": 1.66, "highest_NQR_line_MHz": 0.483}, "Mg2": {"Vzz_1e21_V_per_m2": 1.0, "asymmetry": 0.97, "isotope": "25Mg", "quadrupole_coupling_size_MHz": 4.79, "highest_NQR_line_MHz": 1.27}, "Mg3": {"Vzz_1e21_V_per_m2": 0.55, "asymmetry": 0.7, "isotope": "25Mg", "quadrupole_coupling_size_MHz": 2.65, "highest_NQR_line_MHz": 0.737}, "Ti1": {"Vzz_1e21_V_per_m2": -2.87, "asymmetry": 0.53, "Vzz_axis": "towards a neighbouring O", "isotope": "49Ti", "quadrupole_coupling_size_MHz": 17.1, "highest_NQR_line_MHz": 3.56}, "Ti2": {"Vzz_1e21_V_per_m2": 1.18, "asymmetry": 0.24, "Vzz_axis": "at 62° to its shortest bond (to O)", "isotope": "49Ti", "quadrupole_coupling_size_MHz": 7.06, "highest_NQR_line_MHz": 1.5}, "Ti3": {"Vzz_1e21_V_per_m2": 1.47, "asymmetry": 0.58, "Vzz_axis": "at 47° to its shortest bond (to O)", "isotope": "49Ti", "quadrupole_coupling_size_MHz": 8.8, "highest_NQR_line_MHz": 1.82}, "Ti4": {"Vzz_1e21_V_per_m2": 1.63, "asymmetry": 0.78, "Vzz_axis": "towards a neighbouring O", "isotope": "49Ti", "quadrupole_coupling_size_MHz": 9.71, "highest_NQR_line_MHz": 1.95}, "Ti5": {"Vzz_1e21_V_per_m2": 4.1, "asymmetry": 0.65, "Vzz_axis": "along b", "isotope": "49Ti", "quadrupole_coupling_size_MHz": 24.5, "highest_NQR_line_MHz": 5.02}, "Ti6": {"Vzz_1e21_V_per_m2": 3.3, "asymmetry": 0.3, "Vzz_axis": "at 84° to its shortest bond (to O)", "isotope": "49Ti", "quadrupole_coupling_size_MHz": 19.7, "highest_NQR_line_MHz": 4.19}, "O1": {"Vzz_1e21_V_per_m2": -3.14, "asymmetry": 0.41, "isotope": "17O", "quadrupole_coupling_size_MHz": 1.94, "highest_NQR_line_MHz": 0.565}, "O2": {"Vzz_1e21_V_per_m2": 2.34, "asymmetry": 1.0, "isotope": "17O", "quadrupole_coupling_size_MHz": 1.45, "highest_NQR_line_MHz": 0.383}, "O3": {"Vzz_1e21_V_per_m2": -1.92, "asymmetry": 0.42, "isotope": "17O", "quadrupole_coupling_size_MHz": 1.19, "highest_NQR_line_MHz": 0.346}, "O4": {"Vzz_1e21_V_per_m2": 2.61, "asymmetry": 0.74, "isotope": "17O", "quadrupole_coupling_size_MHz": 1.62, "highest_NQR_line_MHz": 0.446}, "O5": {"Vzz_1e21_V_per_m2": -1.41, "asymmetry": 0.23, "isotope": "17O", "quadrupole_coupling_size_MHz": 0.872, "highest_NQR_line_MHz": 0.259}, "O6": {"Vzz_1e21_V_per_m2": -2.59, "asymmetry": 0.86, "isotope": "17O", "quadrupole_coupling_size_MHz": 1.6, "highest_NQR_line_MHz": 0.434}, "O7": {"Vzz_1e21_V_per_m2": 2.42, "asymmetry": 0.82, "isotope": "17O", "quadrupole_coupling_size_MHz": 1.5, "highest_NQR_line_MHz": 0.408}, "O8": {"Vzz_1e21_V_per_m2": 0.64, "asymmetry": 0.72, "isotope": "17O", "quadrupole_coupling_size_MHz": 0.398, "highest_NQR_line_MHz": 0.11}, "O9": {"Vzz_1e21_V_per_m2": 0.77, "asymmetry": 0.51, "isotope": "17O", "quadrupole_coupling_size_MHz": 0.479, "highest_NQR_line_MHz": 0.137}, "O10": {"Vzz_1e21_V_per_m2": -1.53, "asymmetry": 0.32, "isotope": "17O", "quadrupole_coupling_size_MHz": 0.95, "highest_NQR_line_MHz": 0.28}, "O11": {"Vzz_1e21_V_per_m2": 0.31, "asymmetry": 0.78, "isotope": "17O", "quadrupole_coupling_size_MHz": 0.192, "highest_NQR_line_MHz": 0.053}, "O12": {"Vzz_1e21_V_per_m2": -1.47, "asymmetry": 0.74, "isotope": "17O", "quadrupole_coupling_size_MHz": 0.907, "highest_NQR_line_MHz": 0.25}, "O13": {"Vzz_1e21_V_per_m2": -0.27, "asymmetry": 0.97, "isotope": "17O", "quadrupole_coupling_size_MHz": 0.166, "highest_NQR_line_MHz": 0.044}, "O14": {"Vzz_1e21_V_per_m2": 2.48, "asymmetry": 0.77, "isotope": "17O", "quadrupole_coupling_size_MHz": 1.54, "highest_NQR_line_MHz": 0.422}, "O15": {"Vzz_1e21_V_per_m2": -1.05, "asymmetry": 0.39, "isotope": "17O", "quadrupole_coupling_size_MHz": 0.65, "highest_NQR_line_MHz": 0.19}}}, "ground_state": {"method": "r²SCAN", "program": "dft", "energy_above_hull_meV_per_atom": 0, "magnetic_order": "none"}, "notes_on_the_results": {"notes": ["Where the asymmetry is near 1, Vzz's sign and axis say little."]}, "run_times": {"this_property": ["r²SCAN single point with electric field gradients (48 atoms, 72 k-points): 39 s on 16 vCPUs (AMD EPYC)."]}}